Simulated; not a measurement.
{"formula": "Pd4Ag3", "space_group": "I4/mmm", "property": "Bader charges", "method": {"name": "r²SCAN, with Bader's analysis of the density", "program": "our DFT code", "known_error": "In our tests on over 100 crystals, our DFT code's and VASP's mean charges of an element differed by 0.01 e in the median, and by about 0.3 e at most, in perchlorates, where our DFT code's match a calculation with all the electrons."}, "notes": ["A Bader charge is not an oxidation state: in a salt it's usually smaller, and in an alloy it also counts how the atoms share the space.", "Our own script averages the atoms' charges, and gives any maximum of the density on a bond between two like atoms of a non-metal or metalloid to those atoms.", "Electrons between the atoms, as in an electride, count as an atom's unless the density has a maximum there."], "values": {"mean_charges_e": {"Pd": -0.08, "Ag": 0.1}, "mean_basin_volumes_Å3": {"Pd": 15.8, "Ag": 15.8}}, "structure": {"cell": {"a": 2.8, "c": 28.276}, "sites": [["Pd", "4e", 0, 0, 0.1409], ["Pd", "4e", 0, 0, 0.428], ["Ag", "2a", 0, 0, 0], ["Ag", "4e", 0, 0, 0.2877]], "relaxed_in": "r²SCAN", "starting_structure": "a calculated one from the Alexandria database"}, "ground_state": {"method": "r²SCAN", "program": "our DFT code", "energy_above_hull_meV_per_atom": 19, "magnetic_order": "none"}, "notes_on_the_results": {"notes": ["The remaining notes are on the crystal's structure and ground state.", "Another structure of this formula, one from Alexandria in space group Immm, lies 6 meV per atom below the crystal."]}, "run_times": {"this_property": ["Our DFT code, r²SCAN single point with Bader charges (7 atoms, 784 k-points): 26 s on 4 vCPUs (AMD EPYC)."]}}